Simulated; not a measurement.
{"formula": "Ti6Ni5Ga", "space_group": "P-1", "property": "electric field gradients and quadrupole couplings", "method": {"name": "r²SCAN", "program": "our DFT code", "known_error": "In our tests on 74 crystals, none a known magnet or with a U, 83 quadrupole couplings lay typically 10% from the measured ones, but small ones can be far off, and in four salts with nearly degenerate d orbitals Fe's Mössbauer splittings were mostly 1.6 to 3 times too large."}, "notes": ["The gradients are for atoms at rest. Vzz is the tensor's principal value of largest size. A coupling is the size of eQVzz/h, for the isotope's tabulated quadrupole moment Q (Stone, IAEA, INDC(NDS)-0833, 2021). A site's number counts its element's sites in the structure's order.", "The gradients are those of the magnetic state, whose order, uneven filling of the orbitals or slight distortion can give a site a gradient or an asymmetry that the structure's symmetry forbids. Where it makes a site's atoms differ, the largest is given. An NQR line leaves out the hyperfine field of that order, which would split it.", "The remaining notes are on the crystal's structure and ground state.", "r²SCAN can give a metal moments that are too large, or that the real one lacks, and can choose the wrong order."], "caution": "Some of these results are doubtful; see the notes after them.", "values": {"sites": {"Ti1": {"Vzz_1e21_V_per_m2": -2.59, "asymmetry": 0.24, "isotope": "49Ti", "quadrupole_coupling_size_MHz": 15.4, "highest_NQR_line_MHz": 3.29}, "Ti2": {"Vzz_1e21_V_per_m2": -0.98, "asymmetry": 0.76, "isotope": "49Ti", "quadrupole_coupling_size_MHz": 5.86, "highest_NQR_line_MHz": 1.18}, "Ti3": {"Vzz_1e21_V_per_m2": 2.08, "asymmetry": 0.64, "isotope": "49Ti", "quadrupole_coupling_size_MHz": 12.4, "highest_NQR_line_MHz": 2.55}, "Ni1": {"Vzz_1e21_V_per_m2": 3.08, "asymmetry": 0.75, "isotope": "61Ni", "quadrupole_coupling_size_MHz": 12.1, "highest_NQR_line_MHz": 6.58}, "Ni2": {"Vzz_1e21_V_per_m2": 2.9, "asymmetry": 0.91, "isotope": "61Ni", "quadrupole_coupling_size_MHz": 11.4, "highest_NQR_line_MHz": 6.42}, "Ni3": {"Vzz_1e21_V_per_m2": -3.02, "asymmetry": 0.89, "isotope": "61Ni", "quadrupole_coupling_size_MHz": 11.8, "highest_NQR_line_MHz": 6.67}, "Ga": {"Vzz_1e21_V_per_m2": -3.29, "asymmetry": 0.54, "Vzz_axis": "at 59° to its shortest bond (to Ti)", "isotope": "69Ga", "quadrupole_coupling_size_MHz": 13.6, "highest_NQR_line_MHz": 7.11}}}, "structure": {"cell": {"a": 4.297, "b": 6.296, "c": 7.16, "alpha": 115.55, "beta": 106.47, "gamma": 91.08}, "sites": [["Ti", "2i", 0.1341, 0.3987, 0.335], ["Ti", "2i", 0.1781, 0.928, 0.367], ["Ti", "2i", 0.4721, 0.2164, 0.9563], ["Ni", "1a", 0, 0, 0], ["Ni", "2i", 0.3994, 0.7992, 0.6771], ["Ni", "2i", 0.4011, 0.3926, 0.6931], ["Ga", "1c", 0, 0.5, 0]], "relaxed_in": "r²SCAN", "starting_structure": "a calculated one from the Alexandria database"}, "ground_state": {"method": "r²SCAN", "program": "our DFT code", "energy_above_hull_meV_per_atom": 40, "magnetic_order": "ferromagnetic", "kind_of_order_is_decided_in_this_method": false}, "notes_on_the_results": {"notes": ["By Löwdin's projections, Ga's p orbital along the axis of Vzz holds 1.03 electrons, and the two across it 0.99 each on average. These counts move charge from anions to cations, so they compare only between sites with like neighbours, and to about 0.03 electron. In our tests an imbalance of under 0.2 electron followed the gradient poorly.", "The gradient at Ni1, Ni2 and Ni3 is less sure than the known error says. In our repeats of gradients over 0.3 × 10²¹ V/m² that passed our other checks, our DFT code's and VASP's sizes differed by over a quarter at 17 of 48 sites of Ni and 12 of 44 of Ir, against 4% of all others.", "At Ti1, Ti2, Ti3, Ni1, Ni2 and Ni3, a coarser mesh of k-points may change the gradient by up to a quarter, or by 0.04 × 10²¹ V/m² where it is small.", "Where the asymmetry is near 1, Vzz's sign and axis say little.", "The remaining notes are on the crystal's structure and ground state.", "The magnetic order is undecided, since the lowest states are too close to rank with confidence."]}, "run_times": {"this_property": ["Our DFT code, r²SCAN single point with electric field gradients, 2 runs (12 atoms, spin-polarised): 2.5 min (560 k-points) and 4.6 min (1,170 k-points) on 16 vCPUs (AMD EPYC).", "Our DFT code, r²SCAN single point (12 atoms, 672 k-points, spin-polarised): 3.1 min on 16 vCPUs (AMD EPYC).", "Together these used 2.7 vCPU-hours."]}}